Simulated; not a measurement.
{"formula": "CuTi2Se4", "space_group": "C2/m", "property": "magnetic ground state among collinear orders", "method": {"name": "r²SCAN", "program": "dft", "known_error": "On metals with no moment on V to Ni or in an f shell in our tests, it told rightly whether a magnet has a net moment or is an antiferromagnet in 4 of 7, gave moments to 7 of 18 that have no magnetic order, and made weak magnets' moments several times too large. Its competing phases and elements may have used any of our builds. Put on one zero, their energies agreed within 0.13 meV per atom in nine of ten, but about one magnetic run in fifty ended in another state."}, "notes": ["The moments are spins alone, and a site's is that within a sphere whose radius is about 0.4 of its atom's shortest bond.", "Without a U, r²SCAN can turn an insulating sulfide or selenide with moments into a metal, as r²SCAN did GaV₄S₈ in our tests, though most such metals had no gap in HSE06 either."], "caution": "Some of these results are doubtful; see the notes after them.", "values": {"magnetic_order": "antiferromagnetic", "kind_of_order_is_decided_in_this_method": false, "net_moment_μB_per_formula_unit": 0.0, "site_moments_μB": {"Ti": [0.39, -0.39]}, "list_of_orders": [{"order": "the ground state's order (spins opposed in all of the Ti–Ti pairs at 6.09 Å)", "energy_meV_per_magnetic_atom": -1.3}, {"order": "parallel spins", "energy_meV_per_magnetic_atom": 0}, {"order": "no moments", "energy_meV_per_magnetic_atom": 3.5}]}, "structure": {"cell": {"a": 13.662, "b": 3.611, "c": 6.237, "beta": 116.99}, "sites": [["Cu", "2a", 0, 0, 0], ["Ti", "4i", 0.2499, 0, 0.2374], ["Se", "4i", 0.1227, 0, 0.7858], ["Se", "4i", 0.3736, 0, 0.704]], "relaxed_in": "r²SCAN", "starting_structure": "a calculated one from the Alexandria database"}, "ground_state": {"method": "r²SCAN", "program": "dft", "energy_above_hull_meV_per_atom": 41}, "notes_on_the_results": {"notes": ["By their coarse meshes of k-points, the list's energies can be several meV off.", "Another structure of this formula, one built by analogy with a form of CuTi₂S₄, in space group Fd-3m, lies 37 meV per atom below the crystal.", "The magnetic order is undecided, since the lowest states are too close to rank with confidence. One of them has a net moment of 0.8 μB per formula unit, and the values are for another. Spins are parallel out to 3.74 Å, and opposed in all of the Ti–Ti pairs at 6.09 Å and in none at 6.17 Å. The spins form alternating (100) layers, 6.1 Å apart. DFT often gives a metal weak moments that the real one lacks, so this one's may not be real.", "This is the lowest state found from 13 collinear starts. The list's distances and energies, per Ti, are from rougher runs with fewer k-points, on the structure relaxed from parallel spins. With the full k-points, and relaxed only where that promised a gain, this state lies 1.3 meV per Ti below parallel spins. Relaxing this order promised next to no gain, so its structure is the one to which the parallel start relaxed."]}}